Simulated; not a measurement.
{"formula": "HfTiFe4", "space_group": "F-43m", "property": "optical response and colour of a metal", "method": {"name": "r²SCAN", "program": "dft", "known_error": "In our tests on 21 metals, its reflectance near 633 nm missed the measured one by 4 percentage points in the median, but by 19 to 28 in copper, TiN and AuAl₂, and in an earlier test by 38 in VN."}, "notes": ["The spectrum is that of independent particles, without local fields or spin–orbit coupling. The free electrons' damping isn't calculated, but taken as 0.1 eV. The transitions between bands are smeared by 0.1 eV, and their lifetimes, which would smooth peaks and dips, are left out.", "A reflectance is a flat surface's at normal incidence, and the colour is that of its mirror reflection in daylight. They and ε are means over polarisations. The film is free-standing and has that mean ε, and the sunlight is AM1.5G. The sphere is far smaller than the wavelength, and a value for a range is a mean over photon energy.", "These are the figures of the magnetic order that is given, and can change much with that order. The plasma energy and colour can be far off if the moments are false.", "The lowest plasmon is taken as the first energy at which ε₁ rises through zero with an ε₂ under 2, or under 5 if that zero is sharp. The strongest peak of energy loss can lie far higher. Over 8 eV ε₁ often grazes zero, so the plasmon can be many eV wide, and another zero could have counted. Its energy hasn't been tested against measurement.", "The remaining notes are on the crystal's structure and ground state.", "r²SCAN can give a metal moments that are too large, or that the real one lacks, and can choose the wrong order."], "caution": "The crystal's structure or ground state is in some doubt; see the notes after the results.", "structure": {"cell": {"a": 6.934}, "sites": [["Hf", "4a", 0, 0, 0], ["Ti", "4c", 0.25, 0.25, 0.25], ["Fe", "16e", 0.6248, 0.6248, 0.6248]], "relaxed_in": "r²SCAN", "starting_structure": "a calculated one from the Alexandria database"}, "values": {"unscreened_plasma_energy_of_free_electrons_eV": 4.01, "lowest_plasmon_eV": 9.47, "interband_onset_eV": null, "reflectance_percent": {"450 nm": 53, "550 nm": 65, "633 nm": 62, "650 nm": 62}, "permittivity_at_633_nm": {"ε1": -1.6, "ε2": 33}, "interband_ε2": {"0.5 eV": 21, "0.75 eV": 34, "1 eV": 38, "1.25 eV": 37, "1.5 eV": 34, "2 eV": 32, "3 eV": 17, "5 eV": 10}, "plasmonic_quality_−ε1/ε2_at_633_nm": 0.05, "colour_CIELAB": {"L*": 83, "a*": -4, "b*": 8, "C*": 9}, "sunlight_absorbed_by_an_opaque_piece_percent": 40, "daylight_through_a_10_nm_film_percent": 15, "absorption_of_a_small_sphere_in_water_um2_per_um3": {"400 to 700 nm": 13, "700 to 1350 nm": 3.4}, "mean_interband_ε2_from_800_to_2500_nm": 34}, "ground_state": {"method": "r²SCAN", "program": "dft", "energy_above_hull_meV_per_atom": 0, "magnetic_order": "ferrimagnetic"}, "notes_on_the_results": {"notes": ["The mean ε₁ first rises through zero at 0.57 eV, but with an ε₂ of 31 that is too damped to count as a plasmon. The lowest zero that is sharp, or has little loss, is the plasmon at 9.47 eV.", "Up to 8 eV, the mean ε₂ of the transitions between bands has a local peak of 41 at 0.9 eV. It is already over 1 at 0.3 eV, the lowest energy that is looked at, so no onset is given. A clear window, in which it stays under 1 just above the plasmon, is looked for only where the plasmon lies under 5 eV.", "The absorption of a small sphere of it in water has no strong, clear peak between 0.5 and 5 eV, but rises to 51 μm² per μm³ by 5 eV. The sphere's plasmon needs ε₁ near −3.5 and a small ε₂.", "The remaining notes are on the crystal's structure and ground state.", "Learned potentials relaxed some other structures of this formula and put them higher, and DFT didn't calculate them, so one may still be lower."]}, "run_times": {"this_property": ["r²SCAN single point with independent-particle optics (6 atoms, 1,024 k-points, 114 bands, k·p interpolation between the k-points, spin-polarised): 1.7 min on 4 vCPUs (AMD EPYC)."]}}